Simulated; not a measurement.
{"series": "O between two crystals of CoAl(110)", "what_changes": "its amount", "about": "These values are gathered from the members' own records, and the series may have further members that aren't given here. A pair of members is compared in the methods that have both. The methods disagree on it if two put it in opposite orders, each by more than any stated margin, and it's otherwise too close to tell if one is within that margin. Signs are counted likewise. A percentage is null where the mean size is within the margin. Agreement between methods doesn't show that they're right.", "quantities": [{"quantity": "the specific resistance at 300 K, in fΩ m²", "methods_and_checks": ["Landauer transmission at zero bias between perfect leads, by plane-wave DFT, with every method on one structure. The value is 1/G − (1/G₁ + 1/G₂)/2, where G₁ and G₂ are the ballistic conductances of the two leads alone. A join with foreign atoms is in the lowest form that was found with the conductors' faces free to rearrange, and not as a process would leave it. Leads of one conductor are aligned or twinned, so their clean join has no ordinary grain boundary and little or no resistance, whereas two conductors' has its own. Its values can differ twofold between nearly tied forms, or between repeats. This method missed its lab check. On sharp joins of 27 pairs of elemental metals, the main method differed from the resistances measured in cold, mostly sputtered multilayers by a factor of 1.8 on average, with 16 too high, and several off by over threefold. A magnet counted by a quarter of the sum of its two spins' resistances. Without the 4 pairs that mix most in those samples the mean factor was 1.6. Where two pairs' measurements differ by over 75%, it ordered them rightly 83% of the time. Through a layer of h-BN it was many orders of magnitude under the one measurement, whose transferred sheet may not have been in clean contact. We found no usable measurement for a conducting liner, a residue or a compound's join."], "members": [{"member": "about 3 O atoms per nm²"}, {"member": "about 7.5 O atoms per nm²"}, {"member": "about 15 O atoms per nm²"}]}, {"quantity": "the least work of separation that was found, with the foreign atoms free to take either face, in J/m²", "methods_and_checks": ["Plane-wave DFT, at 0 K, with the other methods as single points. A join with foreign atoms is in the lowest form that was found with the conductors' faces free to rearrange, and not as a process would leave it. Leads of one conductor are aligned or twinned, so their clean join has no ordinary grain boundary and little or no resistance, whereas two conductors' has its own. Its values can differ twofold between nearly tied forms, or between repeats. The work of separation is the least that was found for a cut at the join, with the foreign atoms free to take any place on either face, so a fast crack may need more. The leads' atoms only relax after each such move, though that can rebuild a face. None comes from or goes to the bulk on parting, so the faces keep any vacancies of the join. Works of adhesion missed our lab check, on 12 similar pairs, nearly all with Cu. Clean cells at 0 K differed from the measurements, most of which were made hot, by 99% of their size on average (10 too high)."], "members": [{"member": "about 3 O atoms per nm²"}, {"member": "about 7.5 O atoms per nm²"}, {"member": "about 15 O atoms per nm²"}]}]}